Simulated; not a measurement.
{"formula": "Na2Hf2SnSe6", "space_group": "C2/m", "property": "orbital make-up of the electronic states", "method": {"name": "r²SCAN+rVV10, with Löwdin's projections of the states", "program": "our DFT code", "known_error": "In our tests on 61 crystals, our DFT code and VASP agreed within 0.05 eV on a centre and 1 point on a share nine times in ten, but another choice of orbitals often changes a share by 10 to 60% of itself, and typically moves a centre by 0.1 eV, or by 0.3 for an early metal's d and 0.7 for a metal's p."}, "notes": ["Our DFT code projects the states on free atoms' orbitals, made orthogonal by Löwdin's method, and our own script averages over energy, so counts and shares are approximate.", "A shell's centre is the mean energy of the middle 80% of its filled states, over all its element's atoms, and its marks are the means around their 10% and 90% points. Its count includes its share of the bonds, so a formally empty shell has one too.", "Energies are from the valence-band top, and states are counted down to −17 eV. A shell may have gaps between its marks, so its centre is a mean and needn't be a level. Weight in a distant band can pull a mark far out, and the centre too.", "The shares of the highest filled and the lowest empty state are means over any states that are degenerate with them. Those within 0.3 eV can differ, since a flatter band nearby can outweigh that state.", "The rest of the states lies in shells that aren't named, such as most elements' outer s, or in no orbital, as between the atoms. Most metals' empty p shells aren't projected on, so their neighbours' counts and shares take in part of that weight.", "These states are calculated without spin–orbit coupling, which would split Hf 5d, Se 4p and Sn 5p.", "The remaining notes are on the crystal's structure and ground state.", "The gap in r²SCAN+rVV10 is typically 20 to 30% too narrow, by our tests."], "structure": {"cell": {"a": 6.851, "b": 12.032, "c": 7.135, "beta": 107.7}, "sites": [["Na", "4g", 0, 0.1559, 0], ["Hf", "4h", 0, 0.3332, 0.5], ["Sn", "2c", 0, 0, 0.5], ["Se", "4i", 0.2937, 0, 0.2726], ["Se", "8j", 0.2494, 0.1805, 0.7241]], "relaxed_in": "r²SCAN+rVV10", "starting_structure": "a calculated one from the Alexandria database"}, "values": {"filled_shells": {"Hf 5d": {"electrons_per_atom": 2.6, "centre_eV": null, "lower_mark_eV": null, "upper_mark_eV": -1.4}, "Sn 5s": {"electrons_per_atom": 1.9, "centre_eV": -5.27, "lower_mark_eV": -8.7, "upper_mark_eV": -0.3}, "Sn 5p": {"electrons_per_atom": 1.7, "centre_eV": null, "lower_mark_eV": null, "upper_mark_eV": -2.4}, "Se 4p": {"electrons_per_atom": 4.7, "centre_eV": -2.85, "lower_mark_eV": -4.6, "upper_mark_eV": -1.3}}, "shares_within_0.3_eV_of_the_valence_band_top_percent": {"Se 4p": 53, "Sn 5s": 25, "Hf 5d": 18, "the rest": 3}, "shares_within_0.3_eV_of_the_conduction_band_bottom_percent": {"Hf 5d": 75, "Se 4p": 14, "Sn 5p": 1, "the rest": 10}, "shares_of_the_highest_filled_state_percent": {"Se 4p": 58, "Sn 5s": 24, "Hf 5d": 14, "the rest": 4}, "shares_of_the_lowest_empty_state_percent": {"Hf 5d": 74, "Se 4p": 14, "the rest": 12}}, "ground_state": {"method": "r²SCAN+rVV10", "program": "our DFT code", "energy_above_hull_meV_per_atom": 19, "magnetic_order": "none"}, "notes_on_the_results": {"notes": ["Part of Hf 5d lies far down, among the s bands, which pull its lower mark down to −11.0 eV, and can pull its centre too, which comes out at −3.84 eV, so neither is given as a value.", "Part of Sn 5p lies far down, among the s bands, which pull its lower mark down to −13.0 eV, and can pull its centre too, which comes out at −4.76 eV, so neither is given as a value."]}, "run_times": {"this_property": ["Our DFT code, r²SCAN+rVV10 single point with density of states (11 atoms, 100 k-points, 800-point k-mesh for the density of states): 75 s on 16 vCPUs (Intel Xeon)."]}}